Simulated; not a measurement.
{"formula": "SnO2", "space_group": "I4/m", "property": "band gap", "method": {"name": "HSE06, without phonons or spin–orbit coupling, but for the values that name the coupling", "program": "dft", "known_error": "In our tests on 31 oxides and halides of Zn, Cd, Ga, In, Ge, Sn or Sb, HSE06's gap was nearly always narrower than the measured one, by 0.55 eV on average."}, "notes": ["HSE06's band edges were sought on its k-mesh, at points where the ground state's bands lie at or near their edges, and where its own levels pointed to a narrower gap. So a place that symmetry doesn't fix is usually taken from those bands, and is only rough.", "The change that spin–orbit coupling makes to the gap is from HSE06 made self-consistent with it.", "Coordinates of k are in the reciprocal axes of the conventional cell."], "values": {"band_gap_eV": 3.67, "gap_type": "indirect", "valence_top_at": "zone-boundary point k = (1, 0, 0)", "conduction_bottom_at": "Γ", "least_direct_gap_eV": 3.85, "least_direct_gap_at": "near k = (0.03, 0.01, 0)", "band_gap_with_spin_orbit_eV": 3.67, "least_direct_gap_with_spin_orbit_eV": 3.85}, "measured": ["Measured on SnO2 (P42/mnm): band gap 3.64 eV.", "Measured on SnO2 (rutile, P42/mnm): band gap 3.5 eV.", "Measured on SnO2 (P42/mnm): band gap 3.5 eV (approximate).", "Measured on SnO2 (tetragonal, P42/mnm): band gap 3.6 eV.", "Measured on SnO2 (P42/mnm): band gap 3.7 eV (n-type).", "Measured on SnO2 (P42/mnm): optical gap 3.63 eV (powder, diffuse reflectance)."], "structure": {"cell": {"a": 10.655, "c": 3.19}, "sites": [["Sn", "8h", 0.1505, 0.334, 0], ["O", "8h", 0.0412, 0.6599, 0], ["O", "8h", 0.2903, 0.6566, 0]], "relaxed_in": "r²SCAN", "starting_structure": "a calculated one from the Materials Project"}, "ground_state": {"method": "r²SCAN", "program": "dft", "energy_above_hull_meV_per_atom": 107, "band_gap_eV": 2.62, "band_gap_with_spin_orbit_eV": 2.62, "magnetic_order": "none"}, "notes_on_the_results": {"notes": ["The remaining notes are on the crystal's structure and ground state.", "The crystal lies 107 meV per atom above another structure of this formula, one from the Materials Project in space group P4_2/mnm."]}, "run_times": {"this_property": ["HSE06 single point with band energies, 2 runs (12 atoms): 12 s (24 k-points, bands at 2 k-points) and 24 s (81 k-points, bands at 5 k-points) on 16 vCPUs (AMD EPYC).", "HSE06+SOC single point with band energies (12 atoms, 24 k-points, bands at 2 k-points): 65 s on 16 vCPUs (AMD EPYC).", "Together these used 27 vCPU-minutes."]}}